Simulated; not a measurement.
{"title": "Co-reactant's ligand exchange, on β-Si₃N₄(0001) with 6.0 NH₂ and 6.0 NH per nm²: first TaCl₅ binds at N–H and loses Cl as HCl; and in this step NH₃ replaces the grafted group's Cl with NH₂, releasing HCl, helped by one NH₃ from the gas, which leaves bound to the hydrogen halide", "sort": "co-reactant's ligand exchange", "process": "Steps of this sort occur in a co-reactant's half-cycle of atomic layer deposition. These molecules and this surface are one of many combinations that were calculated for comparison, and need not be a working process.", "equation": "N–TaCl₄* + NH₃ + NH₃ → N–TaCl₃(NH₂)* + NH₃·HCl", "notation": "A star marks what is bound to the surface. The atoms before a grafted atom count the surface's hydrogens that its ligands have taken, and it may be bonded to more. Energies from the gas include the helping molecule's own adsorption.", "surface": "β-Si₃N₄(0001) with 6.0 NH₂ and 6.0 NH per nm², carrying the product of N–H* + TaCl₅ → N–TaCl₄* + HCl. Its Ta atom is bonded to one N of the face's own. Beyond those equations, a proton has moved between the face's own groups, making an NH₂ bonded to two Si", "molecules": ["TaCl₅, tantalum pentachloride", "NH₃, ammonia"], "series": [{"series": "on several surfaces: first TaCl₅ binds at X–H and loses Cl as HCl; and in this step NH₃ replaces the grafted group's Cl with NH₂, releasing HCl, helped by one NH₃ from the gas, which leaves bound to the hydrogen halide", "what_changes": "the surface", "here": "β-Si₃N₄(0001) with 6.0 NH₂ and 6.0 NH per nm²"}, {"series": "on β-Si₃N₄(0001) with 6.0 NH₂ and 6.0 NH per nm²: first MCl₅ binds at N–H and loses Cl as HCl; and in this step NH₃ replaces the grafted group's Cl with NH₂, releasing HCl, helped by one NH₃ from the gas, which leaves bound to the hydrogen halide", "what_changes": "the central atom M", "here": "Ta"}, {"series": "on β-Si₃N₄(0001) with 6.0 NH₂ and 6.0 NH per nm²: first TaCl₅ binds at N–H and loses Cl as HCl; and in this step NH₃ replaces the grafted group's Cl with NH₂, releasing HCl, with or without a helper, whose own adsorption counts in energies from the gas", "what_changes": "the helping molecule", "here": "one NH₃ from the gas, which leaves bound to the hydrogen halide"}], "method": {"slab": "The slab was cut from the bulk crystal, with five atomic planes. Its lowest layers are held at the bulk's places, and their cut bonds are capped with H. Its top was annealed with the learned potential PET-MAD-S 1.6, and r²SCAN+rVV10 then chose among several forms. The cell has r²SCAN+rVV10's own lattice constants. The crystal's own narrow channels run straight through the slab, to its held back. For this record DFT relaxed all but the 60 held atoms of the slab's 163 (TaSi₄₅N₆₉H₄₄Cl₄), in a periodic cell of 13.16 by 13.16 Å at 120° (1.50 nm²) that is 27.5 Å high. Any DFT that went into making the slab beforehand, as for its lattice constants, was done in our DFT code, another plane-wave PAW code.", "dft": "Plane-wave PAW DFT in VASP 6.6.1, with a cutoff of 500 eV, the Γ point alone, Gaussian smearing of 0.01 eV and a dipole correction. Each gas is one molecule in a box, at the same cutoff. The PAW datasets are VASP's Cl_h, H_GW, N_GW_new, Si and Ta_sv_GW, whose projectors are applied in real space on slabs. Structures were converged on r²SCAN+rVV10's own forces, to 0.03 eV/Å unless a doubt says otherwise, by our optimiser, in which a learned potential only chooses the next point. Each energy is then a single point from a fresh start, with its total moment held at a whole number. Where a closed shell on a slab had orbitals that polarise easily, or a narrow gap, a start with opposed moments was tried too, and a triplet if that won, if the gap was narrow or, in r²SCAN+rVV10, if one atom had filled and empty levels close together. A molecule with a small gap was tried at other total moments. Other methods began from r²SCAN+rVV10's moments, and on a slab kept an open shell's total. The lowest state is given, and that search can miss a lower one. The values in HSE06-D3(BJ), rev-vdW-DF2 and RPBE are such single points on r²SCAN+rVV10's structures, and not those methods' own minima or saddles. RPBE has no dispersion term, so can put a state that dispersion binds, as it does a large adsorbed molecule, far too high. Short launches in RPBE start each run, seed its spins, and print the charges of r²SCAN+rVV10's orbitals, which they then hold still. Their energies and forces, of which VASP can warn, aren't used.", "search": "Paths were searched with the potential PET-MAD (PET-MAD-S 1.6, learned from r²SCAN without spin), with D3(BJ) added. From 4 choices of reacting atoms it relaxed 224 poses with the bonds half made, tried to climb from 38 of them to saddles, and drove the bonds from 20 other starts, and found 15 paths, repeats included. A second learned potential made 168 further searches for saddles and relaxed 200 poses of the adsorbed gas. The path that is given began as the second potential's proposal. 9 of the lowest paths were then tried in DFT. The record gives one that runs downhill from the gas if there is one, and otherwise the lowest, preferring those without side reactions. Each saddle has a negative curvature in DFT, and was followed down on both sides. A lower path, or another reaction altogether, may exist. Any barrier between the gas and the path's start wasn't searched for in DFT.", "zero_point_terms": "They are harmonic, from the vibrations of 14 atoms at and around the reacting bonds, with all the others held. Each is for r²SCAN+rVV10's own states, and needn't suit a method whose value is between others. DFT's are from central differences of 0.03 Å, which soften the turning of an X–H, so that a free H₂'s or HF's reads up to about 200i cm⁻¹. "}, "known_errors": ["This sort of step missed our check against measurements. Against 4 measured apparent activation energies, of silanes with silica's OH and of water with Al–CH₃, with zero-point terms added, r²SCAN+rVV10 was off by 0.27 eV on average (31% of their mean size), and too low in 2. On the same structures the error was 0.26 eV (30%) in HSE06-D3(BJ), 0.28 eV (33%) in rev-vdW-DF2, 0.48 eV (56%) in RPBE. Of 5 differences over 0.3 eV between those cases, r²SCAN+rVV10 had the right sign in 3, and was off by 0.45 eV (55%) on average. One reference was measured in supercritical CO₂, and one is our slope through two measured rates. No barrier of a metal precursor, or on a nitride, was checked. As a rough test of energies, one molecule's ligand exchanges in r²SCAN+rVV10 released this share of a whole cycle's measured heat, which includes the film's condensation: 72% for Al₂O₃. These checks, and any counts of repeated searches, are from calculations in our DFT code, another code. On our DFT code's structures for 81 cases, VASP's barriers and energies differed from that code's by a mean 0.016 eV in r²SCAN+rVV10 (1.4% of their mean size), by 0.009 eV or less in HSE06-D3(BJ) and RPBE (under 1%), and by 0.031 eV in rev-vdW-DF2 (3%). In the 38 quickest of 64 cases that were repeated whole, r²SCAN+rVV10's values differed by a median 0.013 eV (1%). But three of those searches ended with another path or site, and had values up to fourfold, or 1.5 eV, apart.", "In 97 random steps of this kind, searched with one potential, a second search with twice the tries found a path more than 0.1 eV lower, or one with no barrier, in 16, where barriers averaged 0.9 eV. Three slower ones hadn't ended, and neither search can find a mechanism that wasn't among its routes.", "In our DFT code, a finer k-mesh moved barriers and reaction energies by under 0.01 eV on average (under 1%), and by 0.17 eV at most.", "Energies are electronic ones, extrapolated to no smearing, with no zero-point, thermal or entropy terms and no spin–orbit coupling. They hold for this slab and coverage, and the slab's size wasn't varied for this case."], "doubts": ["Some of these results are doubtful; see the notes after them."], "reacting_bonds": {"site_and_mechanism": "at the grafted Ta, with NH₃ taking the proton", "bonds_to_form": ["Ta159–N164"], "bonds_to_break": ["N164–H165", "Ta159–Cl161"], "pairs_that_the_search_drew_together": ["H165–N168", "H165–Cl161"]}, "outcome": "Three saddles were found on the path. The path's largest rise is from the adsorbed complex to the products apart.", "values": [{"quantity": "barrier"}, {"quantity": "saddle's energy from the gas"}, {"quantity": "reverse barrier, out of an earlier well"}, {"quantity": "largest rise", "definition": "Each method's own largest rise from one state to a later one, between the reactants and the products, among the states that it calculated. In r²SCAN+rVV10 it's from the adsorbed complex to the products apart.", "eV": {"r²SCAN+rVV10": 1.82, "HSE06-D3(BJ)": 1.8, "rev-vdW-DF2": 1.7, "RPBE": 1.07}, "agreement": "The slab's 3 methods with dispersion span 0.12 eV, or 7% of r²SCAN+rVV10's value.", "zero_point_term_to_add_eV": {"r²SCAN+rVV10": -0.16}}, {"quantity": "adsorption energy", "definition": "The energy of the adsorbed complex less that of the reactants apart. It's negative where the gas binds, before it reacts. Only places near the reacting sites were searched.", "eV": {"r²SCAN+rVV10": -1.32, "HSE06-D3(BJ)": -1.24, "rev-vdW-DF2": -1.2, "RPBE": -0.5}, "agreement": "The slab's 3 methods with dispersion agree on the sign, and span 0.12 eV, or 9% of r²SCAN+rVV10's value. RPBE, without dispersion, has the same sign as r²SCAN+rVV10.", "zero_point_term_to_add_eV": {"r²SCAN+rVV10": 0.15}}, {"quantity": "reaction energy", "definition": "The energy of the products apart less that of the reactants apart. It's negative where the step releases energy. The surface after was relaxed from this path's end, and may not be in its lowest form.", "eV": {"r²SCAN+rVV10": 0.5, "HSE06-D3(BJ)": 0.56, "rev-vdW-DF2": 0.51, "RPBE": 0.57}, "agreement": "The slab's 3 methods with dispersion agree on the sign, and span 0.06 eV, or 12% of r²SCAN+rVV10's value. RPBE, without dispersion, has the same sign as r²SCAN+rVV10.", "zero_point_term_to_add_eV": {"r²SCAN+rVV10": -0.01}}, {"quantity": "reaction energy to the lowest product found", "definition": "The same equation's energy, to the lowest product of a separate search over sites and conformers, which a learned potential proposed and DFT relaxed. No path to that product was calculated. This case's series take this value. Its route or site, before it relaxed: at the grafted Ta, with NH₃ taking the proton. In it Ta159 is bonded to N134, N164, Cl162, Cl161 and Cl163; N164 is bonded to H167, H166 and Ta159.", "eV": {"r²SCAN+rVV10": 0.38, "HSE06-D3(BJ)": 0.44, "rev-vdW-DF2": 0.39, "RPBE": 0.47}, "agreement": "The slab's 3 methods with dispersion agree on the sign, and span 0.06 eV, or 16% of r²SCAN+rVV10's value. RPBE, without dispersion, has the same sign as r²SCAN+rVV10."}, {"quantity": "reaction energy before anything leaves", "definition": "The energy of the path's end less that of the reactants apart.", "eV": {"r²SCAN+rVV10": -0.72, "HSE06-D3(BJ)": -0.66, "rev-vdW-DF2": -0.63, "RPBE": 0.03}, "agreement": "The slab's 3 methods with dispersion agree on the sign, and span 0.09 eV, or 12% of r²SCAN+rVV10's value.", "zero_point_term_to_add_eV": {"r²SCAN+rVV10": 0.16}}, {"quantity": "desorption energy of what leaves", "definition": "The energy of the products apart less that of the path's end. It includes the surface's relaxation afterwards, and no barrier to it was searched for.", "eV": {"r²SCAN+rVV10": 1.22, "HSE06-D3(BJ)": 1.21, "rev-vdW-DF2": 1.14, "RPBE": 0.54}, "agreement": "The slab's 3 methods with dispersion agree on the sign, and span 0.08 eV, or 7% of r²SCAN+rVV10's value. RPBE, without dispersion, has the same sign as r²SCAN+rVV10.", "zero_point_term_to_add_eV": {"r²SCAN+rVV10": -0.16}}], "notes": ["HSE06-D3(BJ)'s exact exchange is on VASP's coarser grid (PRECFOCK = Fast). "], "states": {"about": "All of these are r²SCAN+rVV10's, unless a key names another method. An atom's number is its place in the cell, and a bonded neighbour is any atom within about 1.3 times the sum of the covalent radii, which at a saddle can be a mere contact. Energies count from the surface before the step, with any arriving gas far away. An imaginary wavenumber is from DFT's curvature along a direction that the optimiser's model gave, so its size is roughly a lower limit. Stiff vibrations are the harmonic ones above 1300 cm⁻¹, of the atoms around the reacting bonds alone. A slab's gap and edges are those of the whole thin slab at its k-points, surface states and underside included, so they aren't the material's own. Where a molecule has no bound empty level, its LUMO is a state of its box. The dipole is the whole cell's, and is positive where its positive end is on top. Bader's charges are from VASP's smooth valence density, in basins that critic2 found, and in tests lay up to 0.23 e from those of our DFT code (about 6% of Si's, and 10% of H's). ", "in_order": [{"state": "the surface before the step", "is": "a minimum", "lengths_Å": {"Ta159–Cl161": 2.38}, "bonded_neighbours_Å": {"Ta159": "N134 1.79, Cl162 2.35, Cl163 2.36, Cl160 2.37, Cl161 2.38", "Cl161": "Ta159 2.38"}, "bader_charges_e": {"Ta159": 2.48, "Cl161": -0.64}, "gap_eV": {"r²SCAN+rVV10": 2.48, "HSE06-D3(BJ)": 3.42}, "band_edges_from_the_vacuum_eV": {"r²SCAN+rVV10": {"highest_filled": -5.93, "lowest_empty": -3.45}, "HSE06-D3(BJ)": {"highest_filled": -6.55, "lowest_empty": -3.12}}, "dipole_e_Å": -0.65}, {"state": "the first arriving gas", "is": "a molecule of NH₃", "lengths_Å": {"N164–H165": 1.01}, "stiff_vibrations_per_cm": [1663, 1665, 3449, 3570, 3574], "bonded_neighbours_Å": {"N164": "H166 1.01, H165 1.01, H167 1.01", "H165": "N164 1.01"}, "bader_charges_e": {"N164": -1.23, "H165": 0.41}, "homo_lumo_gap_eV": {"r²SCAN+rVV10": 6.21, "HSE06-D3(BJ)": 6.75}}, {"state": "the second arriving gas", "is": "a molecule of NH₃", "stiff_vibrations_per_cm": [1663, 1665, 3449, 3570, 3574], "bonded_neighbours_Å": {"N168": "H170 1.01, H169 1.01, H171 1.01"}, "bader_charges_e": {"N168": -1.23}, "homo_lumo_gap_eV": {"r²SCAN+rVV10": 6.21, "HSE06-D3(BJ)": 6.75}}, {"state": "the adsorbed complex", "is": "a minimum off the path, the lowest that was found with the gas whole, which may lie at another site", "energy_eV": -1.32, "lengths_Å": {"N164–H165": 1.02, "H165–N168": 4.54, "N168–Ta159": 2.45, "H169–Ta159": 2.95}, "bonded_neighbours_Å": {"Ta159": "N134 1.81, N168 2.45, Cl162 2.38, Cl160 2.40, Cl163 2.41, Cl161 2.41", "N164": "H167 1.02, H166 1.02, H165 1.02", "H165": "N164 1.02", "N168": "H169 1.01, H170 1.01, H171 1.02, Ta159 2.45", "H169": "N168 1.01"}, "bader_charges_e": {"Ta159": 2.53, "N164": -1.27, "H165": 0.45, "N168": -1.3, "H169": 0.45, "sum over the atoms from the gas": 0.09}, "gap_eV": {"r²SCAN+rVV10": 2.23, "HSE06-D3(BJ)": 3.19}, "dipole_e_Å": 0.29, "other_bonds_since_the_reactants": "Ta159–N168 formed"}, {"state": "the path's start", "is": "a minimum", "energy_eV": -0.88, "lengths_Å": {"Ta159–N164": 2.28, "N164–H165": 1.02, "Ta159–Cl161": 2.55, "H165–N168": 3.68, "H165–Cl161": 2.69}, "other_bonds_since_the_reactants": "Ta159–N168 formed"}, {"state": "saddle 1", "is": "a saddle", "energy_eV": -0.72, "lengths_Å": {"Ta159–N164": 2.25, "N164–H165": 1.02, "Ta159–Cl161": 3.2, "H165–N168": 2.92, "H165–Cl161": 2.71}, "angles_deg": {"H165–N164–Ta159": 109, "Cl161–Ta159–N164": 60}, "bonded_neighbours_Å": {"Ta159": "N134 1.82, N164 2.25, N168 2.39, Cl162 2.38, Cl160 2.40, Cl163 2.52", "Cl161": "none", "N164": "H165 1.02, H167 1.02, H166 1.02, Ta159 2.25", "H165": "N164 1.02", "N168": "H170 1.01, H171 1.02, H169 1.02, Ta159 2.39"}, "bader_charges_e": {"Ta159": 2.56, "Cl161": -0.76, "N164": -1.33, "H165": 0.46, "N168": -1.36}, "gap_eV": {"r²SCAN+rVV10": 2.9, "HSE06-D3(BJ)": 3.84}, "dipole_e_Å": -0.31}, {"state": "intermediate 1", "is": "a minimum", "energy_eV": -1.32, "lengths_Å": {"Ta159–N164": 2.21, "N164–H165": 1.02, "Ta159–Cl161": 4.82, "H165–N168": 2.74, "H165–Cl161": 3.41}, "bonded_neighbours_Å": {"Ta159": "N134 1.81, N164 2.21, N168 2.47, Cl162 2.36, Cl160 2.36, Cl163 2.41", "Cl161": "none", "N164": "H165 1.02, H167 1.03, H166 1.06, Ta159 2.21", "H165": "N164 1.02", "N168": "H171 1.02, H170 1.02, H169 1.02, Ta159 2.47"}, "bader_charges_e": {"Ta159": 2.55, "Cl161": -0.79, "N164": -1.39, "H165": 0.45, "N168": -1.29}, "gap_eV": {"r²SCAN+rVV10": 2.16, "HSE06-D3(BJ)": 3.11}, "dipole_e_Å": -0.03, "other_bonds_since_the_reactants": "Ta159–N168 formed"}, {"state": "saddle 2", "is": "a saddle", "energy_eV": -0.86, "lengths_Å": {"Ta159–N164": 2.19, "N164–H165": 1.03, "Ta159–Cl161": 4.82, "H165–N168": 2.08, "H165–Cl161": 3.27}, "angles_deg": {"H165–N164–Ta159": 102, "Cl161–Ta159–N164": 29}, "bonded_neighbours_Å": {"Ta159": "N134 1.78, N164 2.19, Cl162 2.34, Cl160 2.34, Cl163 2.37", "Cl161": "none", "N164": "H167 1.02, H165 1.03, H166 1.05, Ta159 2.19", "H165": "N164 1.03", "N168": "H171 1.01, H170 1.01, H169 1.02"}, "bader_charges_e": {"Ta159": 2.5, "Cl161": -0.79, "N164": -1.41, "H165": 0.52, "N168": -1.27}, "gap_eV": {"r²SCAN+rVV10": 2.21, "HSE06-D3(BJ)": 3.14}, "dipole_e_Å": -0.29}, {"state": "intermediate 2", "is": "a minimum", "energy_eV": -0.93, "lengths_Å": {"Ta159–N164": 2.18, "N164–H165": 1.06, "Ta159–Cl161": 4.98, "H165–N168": 1.81, "H165–Cl161": 3.17}}, {"state": "saddle 3", "is": "a saddle", "lengths_Å": {"Ta159–N164": 2.1, "N164–H165": 1.41, "Ta159–Cl161": 5.12, "H165–N168": 1.21, "H165–Cl161": 3.09}, "angles_deg": {"H165–N164–Ta159": 114, "Cl161–Ta159–N164": 26}, "imaginary_wavenumber_per_cm": 444, "bonded_neighbours_Å": {"Ta159": "N134 1.79, N164 2.10, Cl160 2.36, Cl163 2.37, Cl162 2.37", "Cl161": "none", "N164": "H167 1.02, H166 1.03, Ta159 2.10", "H165": "N168 1.21", "N168": "H170 1.01, H171 1.01, H169 1.05, H165 1.21"}, "bader_charges_e": {"Ta159": 2.5, "Cl161": -0.79, "N164": -1.41, "H165": 0.53, "N168": -1.3}, "gap_eV": {"r²SCAN+rVV10": 2.18, "HSE06-D3(BJ)": 3.14}, "dipole_e_Å": 0.18}, {"state": "the path's end", "is": "a minimum", "energy_eV": -0.72, "lengths_Å": {"Ta159–N164": 2.06, "N164–H165": 1.65, "Ta159–Cl161": 5.14, "H165–N168": 1.09, "H165–Cl161": 3.1}, "bonded_neighbours_Å": {"Ta159": "N134 1.80, N164 2.06, Cl160 2.37, Cl163 2.38, Cl162 2.39", "Cl161": "none", "N164": "H167 1.01, H166 1.02, Ta159 2.06", "H165": "N168 1.09", "N168": "H170 1.01, H171 1.02, H169 1.07, H165 1.09"}, "bader_charges_e": {"Ta159": 2.51, "Cl161": -0.78, "N164": -1.43, "H165": 0.55, "N168": -1.32}, "gap_eV": {"r²SCAN+rVV10": 2.21, "HSE06-D3(BJ)": 3.18}, "dipole_e_Å": 0.32}, {"state": "the surface after the step", "is": "a minimum", "lengths_Å": {"Ta159–N164": 2.03}, "stiff_vibrations_per_cm": [1518, 3502, 3605], "bonded_neighbours_Å": {"Ta159": "N134 1.82, N164 2.03, Cl160 2.37, Cl162 2.37, Cl163 2.38", "N164": "H166 1.01, H167 1.01, Ta159 2.03"}, "bader_charges_e": {"Ta159": 2.54, "N164": -1.42}, "gap_eV": {"r²SCAN+rVV10": 2.56, "HSE06-D3(BJ)": 3.52}, "band_edges_from_the_vacuum_eV": {"r²SCAN+rVV10": {"highest_filled": -5.61, "lowest_empty": -3.05}, "HSE06-D3(BJ)": {"highest_filled": -6.22, "lowest_empty": -2.71}}, "dipole_e_Å": -0.39}, {"state": "the leaving gas", "is": "a molecule of NH₄Cl", "lengths_Å": {"H165–N168": 1.58, "H165–Cl161": 1.38}, "stiff_vibrations_per_cm": [1650, 1653, 1730, 3453, 3581, 3583], "bonded_neighbours_Å": {"Cl161": "H165 1.38", "H165": "Cl161 1.38", "N168": "H169 1.01, H171 1.01, H170 1.01"}, "bader_charges_e": {"Cl161": -0.56, "H165": 0.43, "N168": -1.22}, "homo_lumo_gap_eV": {"r²SCAN+rVV10": 6.25, "HSE06-D3(BJ)": 6.58}}]}, "structures": {"about": "Positions in Å of the reacting groups and the atoms that hold them, with the vacuum along +z. The slab is periodic in its plane, so two bonded atoms may be printed a cell apart. The minima and saddles are r²SCAN+rVV10's.", "the path's start": "N134 2.14 8.94 14.44; Ta159 2.43 8.74 16.24; Cl160 1.69 11.06 16.69; Cl161 2.31 6.28 16.90; Cl162 0.03 8.33 16.60; Cl163 4.52 9.95 16.97; N164 4.31 7.61 15.62; H165 4.76 7.32 16.48; H166 4.13 6.76 15.09; H167 5.01 8.17 15.12; N168 2.19 8.83 18.63; H169 2.08 7.90 19.04; H170 2.97 9.30 19.07; H171 1.34 9.36 18.81", "saddle 1": "N134 2.06 8.95 14.45; Ta159 2.26 8.72 16.24; Cl160 1.25 10.77 16.96; Cl161 2.38 5.58 16.87; Cl162 0.08 7.84 16.63; Cl163 4.25 10.16 16.80; N164 4.16 7.57 15.85; H165 4.53 7.23 16.74; H166 4.02 6.72 15.29; H167 4.88 8.14 15.42; N168 2.47 8.21 18.57; H169 2.43 7.20 18.66; H170 3.31 8.57 19.01; H171 1.67 8.61 19.05", "saddle 2": "N134 1.94 8.96 14.46; Ta159 2.06 8.84 16.23; Cl160 1.12 10.78 17.14; Cl161 2.22 4.05 16.80; Cl162 0.20 7.55 16.85; Cl163 4.22 9.69 16.70; N164 3.17 6.97 16.47; H165 3.47 7.01 17.45; H166 2.65 6.05 16.42; H167 3.99 6.89 15.87; N168 2.46 7.10 19.27; H169 2.03 6.20 19.03; H170 3.10 6.92 20.04; H171 1.71 7.68 19.65", "saddle 3": "N134 1.93 8.96 14.45; Ta159 2.09 8.89 16.23; Cl160 1.19 10.86 17.18; Cl161 2.21 3.80 16.81; Cl162 0.16 7.70 16.93; Cl163 4.26 9.76 16.65; N164 3.03 7.07 16.70; H165 2.75 6.60 18.00; H166 2.62 6.24 16.25; H167 4.02 7.05 16.50; N168 2.34 5.96 18.93; H169 2.20 5.03 18.47; H170 2.98 5.88 19.71; H171 1.44 6.32 19.25", "the path's end": "N134 1.94 8.95 14.44; Ta159 2.10 8.89 16.23; Cl160 1.14 10.82 17.21; Cl161 2.19 3.78 16.86; Cl162 0.15 7.66 16.88; Cl163 4.24 9.83 16.63; N164 3.05 7.13 16.74; H165 2.57 6.55 18.21; H166 2.69 6.27 16.32; H167 4.06 7.12 16.61; N168 2.06 5.90 18.92; H169 2.01 4.98 18.36; H170 2.58 5.77 19.79; H171 1.13 6.26 19.10"}, "notes_on_the_results": {"doubts": ["The path's start lies 0.44 eV above the adsorbed complex. No path up to it was converged, so a higher saddle may lie there. Or a much easier way may start from that complex."]}, "run_times": ["search for the lowest product with the learned potential PET-MAD and D3(BJ), 2 runs (165 to 171 atoms): 420 to 1,334 s each on 16 vCPUs (AMD EPYC, Intel Xeon).", "first guesses at the step's saddles with the learned potential PET-MAD and D3(BJ), 2 runs (165 to 171 atoms): 1,094 to 1,138 s each on 16 vCPUs (AMD EPYC, Intel Xeon).", "relaxations with a learned potential, and not DFT, 3 runs (163 to 171 atoms): 33 to 46 s each on one shared H100.", "checks of the proposed structures with the learned potential PET-MAD and D3(BJ), 3 runs (165 to 171 atoms): 49 to 419 s each on 8 vCPUs (AMD EPYC).", "r²SCAN+rVV10 relaxation in VASP, with the learned potential PET-MAD choosing the steps (159 atoms): 1,488 s on 16 vCPUs (AMD EPYC).", "r²SCAN+rVV10 single point in VASP, after a rough start in RPBE, 22 runs (159 to 171 atoms): 308 to 1,912 s each on 32 vCPUs (AMD EPYC, Intel Xeon).", "r²SCAN+rVV10 relaxation of a molecule in VASP, with the learned potential PET-MAD choosing the steps, 3 runs (4 to 6 atoms): 134 to 480 s each on 8 vCPUs (AMD EPYC).", "r²SCAN+rVV10 single point of a molecule in VASP, after a rough start in RPBE, 3 runs (4 to 6 atoms): 120 to 684 s each on 8 vCPUs (AMD EPYC).", "r²SCAN+rVV10 relaxation in VASP, with the learned potential PET-MAD choosing the steps, 14 runs (163 to 171 atoms): 381 to 885 s each on 32 vCPUs (AMD EPYC, Intel Xeon).", "search for the step's paths with the learned potential PET-MAD and D3(BJ) (171 atoms): 8,471 s on 16 vCPUs (Intel Xeon).", "searches for saddles and their ends with a learned potential, and not DFT, 3 runs (171 atoms): 19 to 475 s each on one shared H100.", "turning groups about their bonds, with no energies: 4 s on 4 vCPUs (AMD EPYC).", "r²SCAN+rVV10 search for saddles and their ends in VASP, with the learned potential PET-MAD choosing the steps, 3 runs (171 atoms): 13,194 to 15,592 s each on 32 vCPUs (AMD EPYC, Intel Xeon).", "rev-vdW-DF2 single point in VASP, after a rough start in RPBE, 9 runs (163 to 171 atoms): 301 to 794 s each on 16 vCPUs (AMD EPYC, Intel Xeon).", "RPBE single point in VASP, after a rough start in RPBE, 9 runs (163 to 171 atoms): 260 to 1,505 s each on 16 vCPUs (AMD EPYC, Intel Xeon).", "HSE06-D3(BJ) single point in VASP, after a rough start in RPBE, 9 runs (163 to 171 atoms): 609 to 9,493 s each on 32 vCPUs (AMD EPYC, Intel Xeon).", "rev-vdW-DF2 single point of a molecule in VASP, after a rough start in RPBE, 2 runs (4 to 6 atoms): 33 to 37 s each on 8 vCPUs (Intel Xeon).", "RPBE single point of a molecule in VASP, after a rough start in RPBE, 2 runs (4 to 6 atoms): 15 to 18 s each on 8 vCPUs (Intel Xeon).", "HSE06-D3(BJ) single point of a molecule in VASP, after a rough start in RPBE, 2 runs (4 to 6 atoms): 26 to 36 s each on 8 vCPUs (AMD EPYC, Intel Xeon).", "r²SCAN+rVV10 force constants by finite differences in VASP, 8 runs (163 to 171 atoms): 5,560 to 11,262 s each on 32 vCPUs (AMD EPYC, Intel Xeon).", "r²SCAN+rVV10 force constants by finite differences in VASP, 2 runs (4 to 6 atoms): 578 to 660 s each on 8 vCPUs (Intel Xeon)."]}